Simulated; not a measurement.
{"formula": "LaNbSi", "space_group": "I4/mmm", "property": "plasma frequency and Fermi velocity", "method": {"name": "r²SCAN", "program": "The DFT code and BoltzTraP2 26.3.1", "known_error": "In our tests on 28 metals, its plasma frequencies missed the measured ones by 13% in the median and were mostly too high, most of all in the magnets Fe and FeSn, at 1.7 and 2.6 times the measured."}, "notes": ["BoltzTraP2 interpolated the bands from 12178 irreducible k-points. The sums over the Fermi surface are at 300 K, without spin–orbit coupling, averaged over magnetic domains. The plasma frequency is Drude's, unscreened. All electrons are taken to have one mean free path λ, which isn't calculated. Correlations that make electrons heavier are left out.", "These are the figures of the magnetic order that is given, and can change much with that order."], "caution": "The crystal's structure or ground state is in some doubt; see the notes after the results.", "structure": {"cell": {"a": 4.054, "c": 16.979}, "sites": [["La", "4e", 0, 0, 0.1745], ["Nb", "4c", 0, 0.5, 0], ["Si", "4e", 0, 0, 0.3912]], "relaxed_in": "r²SCAN", "starting_structure": "a calculated one from the Alexandria database"}, "values": {"plasma_frequency_eV": 2.77, "rms_fermi_velocity_1e5_m_per_s": 3.4, "resistivity_times_mean_free_path_1e-16_ohm_m2": 24.1, "lowest_plasma_frequency_eV": 1.52, "highest_plasma_frequency_eV": 3.21, "resistivity_times_mean_free_path_along_best_axis_1e-16_ohm_m2": 18.5, "resistivity_times_mean_free_path_along_worst_axis_1e-16_ohm_m2": 60.3}, "ground_state": {"method": "r²SCAN", "program": "dft", "energy_above_hull_meV_per_atom": 67, "magnetic_order": "antiferromagnetic"}, "notes_on_the_results": {"notes": ["The plasma frequency is 3.21 eV in the ab plane and 1.52 along c, with a root mean square of 2.77. On their own k-mesh, these sums have 0.59 states per eV and atom at the Fermi level.", "The resistivity times λ is 18.5 × 10⁻¹⁶ Ω m² in the ab plane and 60.3 along c, with a harmonic mean of 24.1.", "The remaining notes are on the crystal's structure and ground state.", "Another structure of this formula, one from Alexandria in space group P4/nmm, lies 42 meV per atom below the crystal.", "Only some starts reach its moments, and DFT often gives such a metal moments that the real one lacks, so this one's may not be real.", "In its magnetic order, a distortion strains the crystal by up to 0.5%, which is averaged out in the structure that is given."]}, "run_times": {"this_property": ["r²SCAN single point with band energies, 31 runs (12 atoms, 288 k-points, spin-polarised): from 28 s (bands at 86 k-points) to 2.9 min (bands at 753 k-points) on 16 vCPUs, summing to 44 min.", "BoltzTraP2, band interpolation and Boltzmann transport, 4 runs (12 atoms, 14 bands): from 3 s (86 irreducible k-points) to 11 s (1,513 irreducible k-points) on 4 vCPUs (AMD EPYC), summing to 24 s.", "BoltzTraP2, band interpolation and Boltzmann transport, 2 runs (12 atoms, 14 bands): 69 s (4,521 irreducible k-points) and 7.7 min (12,178 irreducible k-points) on 32 vCPUs.", "Together these used 17 vCPU-hours."]}}